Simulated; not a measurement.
{"material": "Ir3Ge7", "space_group": "Im-3m (229)", "method": "Plane-wave PAW DFT in our DFT code, on a perfect, fully ordered crystal, which may really be disordered, or stable only at another pressure or temperature. The main method, r²SCAN, relaxed it at 0 K within its space group, and searched its primitive cell for a lower electronic or magnetic state. Its Fermi surface is in r²SCAN, PBEsol, LAK (the meta-GGA of Lebeda, Aschebrock and Kümmel), HSE06 and r²SCAN with spin–orbit coupling, all from that structure and any moments, with no further search. Spin–orbit coupling is left out unless it's named. The interpolated bands were cut into sheets at a row of energies, for a thermal mean at 295 K, and Chambers's formula was summed over the electrons' semiclassical orbits on them, without magnetic breakdown. Except in any section on phonons, the scattering isn't calculated. Every state is assumed to have either the same mean free path λ or the same relaxation time, whose size then cancels from the weak-field Hall coefficient. In r²SCAN and PBEsol the sheets are the program's coarser ones, since the run with the usual ones failed. The Hall tensors for assumed scattering in r²SCAN and PBEsol, at 295 K, and any bands' parts of them, come instead from further runs, in which our own code summed the weak-field limit of Chambers's formula over the sheets' triangles, with no orbits. Those sheets were cut at the usual accuracy.", "definitions": "The Hall tensor R is that of E = (R B) × J, and is negative for electrons. Its mean is a third of its trace. The Hall density is 1/|eR|, from that mean, and counts the carriers only for a single round pocket. ρλ is the resistivity times an equal path, and its mean is that of the mean conductivity. The Hall mobility is the size of the mean R over the mean resistivity, so in an anisotropic metal it mixes directions. It's left out where the anisotropy is extreme, or puts it above the mobility for every choice of axes. The ballistic conductance is per area of the named plane. x lies along a, y in the plane of a and b, and z at right angles to both.", "tests": "Our tests, as shares of a Hall tensor's largest component (or of 0.5e-10 m³/C, if that is more), for assumed scattering: in the main method, finer meshes and sheets moved about 4,000 metals' tensors at 0 K by a median 0.3%, about one in 100 by over 10%, and the worst by 56%. Our own sum over the triangles stands in for the orbits where the usual sheets failed, where ρλ differs over tenfold between directions, or where the tensors at 0 and 295 K lie very far apart. In PBEsol, VASP with BoltzTraP2 repeated 131 cells of up to 8 atoms within a median 2.5% for equal paths and 5% for equal times, though a tenth were over about 20% off, and the worst 73%. The finer settings moved the mean transverse magnetoresistance at 100 T nm by a median 0.3% of itself and up to 20%, where it's over 0.001%. HSE06's k-mesh is twice as coarse as the others', and neither it nor the phonons' meshes were tested.", "lab_check": "Our Hall coefficients missed their lab check, which was fixed beforehand for equal paths. In 15 nonmagnetic compounds at room temperature, two of them silicides and none an aluminide, the main method's differed from the measured ones by a median 59%, with one sign wrong, and 5 of 14 elements' signs were wrong too. For equal times the compounds' differed by 57%, with no sign wrong. With the phonons' own scattering they differed by 39%, with no sign wrong, in the 14 that gave a value. Most of the measurements are of films or were read off figures, and three doubtful ones were left out. Other studies of three of our worst misses, which we looked for only afterwards, differ from those used by up to tenfold and lie nearer to ours, so these figures may overstate our errors up to twofold.", "series": ["The Ge–Ir system: Hall coefficients"], "doubts": ["Some of these results are doubtful; see the notes after them."], "with_the_phonons'_scattering": "Its phonons weren't calculated, so its stability is unchecked too.", "Hall_coefficient_at_295_K_for_assumed_scattering_1e-10_m3_C": {"r²SCAN": {"equal_mean_free_paths": 131.0, "equal_relaxation_times": 122.0}, "PBEsol": {"equal_mean_free_paths": 68.6, "equal_relaxation_times": 66.8}, "LAK": {"equal_mean_free_paths": 299.0, "equal_relaxation_times": 282.0}, "HSE06": {"equal_mean_free_paths": 362.0, "equal_relaxation_times": 499.0}, "r²SCAN with spin–orbit coupling": {"equal_mean_free_paths": 81.0, "equal_relaxation_times": 52.4}}, "its_mean_for_equal_paths": {"sign": "All 5 methods with a value have it positive, though they share that assumption.", "range_across_methods_1e-10_m3_C": 293.0, "as_percent_of_their_mean_size": 160.0}, "from_that_mean": {"r²SCAN": {"sign": "as of holes", "Hall_density_1e22_per_cm3": 0.0478, "Hall_density_per_atom": 0.00787, "Hall_mobility_for_each_nm_of_path_cm2_V_s": 9.59}, "PBEsol": {"sign": "as of holes", "Hall_density_1e22_per_cm3": 0.091, "Hall_density_per_atom": 0.015, "Hall_mobility_for_each_nm_of_path_cm2_V_s": 7.89}, "LAK": {"sign": "as of holes", "Hall_density_1e22_per_cm3": 0.0209, "Hall_density_per_atom": 0.00344, "Hall_mobility_for_each_nm_of_path_cm2_V_s": 10.9}, "HSE06": {"sign": "as of holes", "Hall_density_1e22_per_cm3": 0.0172, "Hall_density_per_atom": 0.00284, "Hall_mobility_for_each_nm_of_path_cm2_V_s": 8.47}, "r²SCAN with spin–orbit coupling": {"sign": "as of holes", "Hall_density_1e22_per_cm3": 0.077, "Hall_density_per_atom": 0.0127, "Hall_mobility_for_each_nm_of_path_cm2_V_s": 8.97}}, "by_band_in_r²SCAN_for_equal_paths": {"about": "The bands near the Fermi level, upwards in energy, but for those with next to no part. Two that a screw axis sticks together on a face of the zone count as one.", "bands": [{"percent_of_the_conductivity": 7.5, "part_of_the_mean_Hall_coefficient_1e-10_m3_C": 11.9}, {"percent_of_the_conductivity": 8.6, "part_of_the_mean_Hall_coefficient_1e-10_m3_C": 20.2}, {"percent_of_the_conductivity": 51.3, "part_of_the_mean_Hall_coefficient_1e-10_m3_C": 142.0}, {"percent_of_the_conductivity": 32.6, "part_of_the_mean_Hall_coefficient_1e-10_m3_C": -43.9}]}, "magnetoresistance": {"about": "The rise of the resistivity in a field, in % and to no finer than 0.001, for equal paths. It depends only on the field times the path. A mean is over fields and currents along x, y and z. These values have no lab check.", "transverse_mean": {"r²SCAN": {"100 T nm": 4.2, "1000 T nm": 190.0}, "PBEsol": {"100 T nm": 5.1, "1000 T nm": 170.0}, "LAK": {"100 T nm": 4.4, "1000 T nm": 260.0}, "HSE06": {"100 T nm": 5.6, "1000 T nm": 310.0}, "r²SCAN with spin–orbit coupling": {"100 T nm": 2.1, "1000 T nm": 130.0}}, "longitudinal_mean": {"r²SCAN": {"100 T nm": 0.82, "1000 T nm": 4.1}, "PBEsol": {"100 T nm": 1.8, "1000 T nm": 8.2}, "LAK": {"100 T nm": 0.51, "1000 T nm": 2.6}, "HSE06": {"100 T nm": 0.71, "1000 T nm": 2.1}, "r²SCAN with spin–orbit coupling": {"100 T nm": 0.2, "1000 T nm": 2.6}}}, "Fermi_surface": {"r²SCAN": {"rho_lambda_1e-16_ohm_m2": 136.0, "mean_speed_1e5_m_s": 4.15, "ballistic_conductance_1e15_S_m2": {"(001)": 0.0559, "(110)": 0.0545, "(111)": 0.0546}}, "PBEsol": {"rho_lambda_1e-16_ohm_m2": 86.9, "mean_speed_1e5_m_s": 4.11, "ballistic_conductance_1e15_S_m2": {"(001)": 0.0877, "(110)": 0.0851, "(111)": 0.0857}}, "LAK": {"rho_lambda_1e-16_ohm_m2": 273.0, "mean_speed_1e5_m_s": 3.69, "ballistic_conductance_1e15_S_m2": {"(001)": 0.0278, "(110)": 0.0272, "(111)": 0.0272}}, "HSE06": {"rho_lambda_1e-16_ohm_m2": 428.0, "mean_speed_1e5_m_s": 4.13, "ballistic_conductance_1e15_S_m2": {"(001)": 0.0177, "(110)": 0.0174, "(111)": 0.0174}}, "r²SCAN with spin–orbit coupling": {"rho_lambda_1e-16_ohm_m2": 90.4, "mean_speed_1e5_m_s": 4.1, "ballistic_conductance_1e15_S_m2": {"(001)": 0.0854, "(110)": 0.0812, "(111)": 0.0819}}}, "at_0_K": {"Hall_coefficient_1e-10_m3_C": {"r²SCAN": {"equal_mean_free_paths": 170.0, "equal_relaxation_times": 146.0}, "PBEsol": {"equal_mean_free_paths": 57.8, "equal_relaxation_times": 65.7}, "LAK": {"equal_mean_free_paths": 496.0, "equal_relaxation_times": 380.0}, "HSE06": {"equal_mean_free_paths": 346.0, "equal_relaxation_times": 612.0}, "r²SCAN with spin–orbit coupling": {"equal_mean_free_paths": 91.7, "equal_relaxation_times": 60.3}}, "largest_change_of_a_component_with_finer_meshes_and_sheets_in_r²SCAN": {"equal_mean_free_paths": {"1e-10_m3_C": 0.26, "percent_of_the_largest_component": 0.2}, "equal_relaxation_times": {"1e-10_m3_C": 0.22, "percent_of_the_largest_component": 0.1}}}, "copper_calculated_likewise": {"Hall_coefficient_at_295_K_1e-10_m3_C": {"with_the_phonons'_scattering": {"r²SCAN": -0.399, "PBEsol": -0.389, "RPBE": -0.477}, "equal_mean_free_paths": {"r²SCAN": -0.357, "PBEsol": -0.358, "LAK": -0.35, "HSE06": -0.375}, "equal_relaxation_times": {"r²SCAN": -0.452, "PBEsol": -0.453, "LAK": -0.444, "HSE06": -0.472}}, "transverse_magnetoresistance_at_100_T_nm_percent": {"r²SCAN": 0.027, "PBEsol": 0.027, "LAK": 0.027, "HSE06": 0.028}}, "structure_in_r²SCAN": {"conventional_cell": {"lengths_A": [8.7041, 8.7041, 8.7041], "angles_deg": [90.0, 90.0, 90.0]}, "primitive_vectors_A": [[-4.3521, 4.3521, 4.3521], [4.3521, -4.3521, 4.3521], [4.3521, 4.3521, -4.3521]], "fractional_sites": [["Ir", 0.0, 0.3398, 0.3398], ["Ir", 0.0, 0.6602, 0.6602], ["Ir", 0.3398, 0.0, 0.3398], ["Ir", 0.6602, 0.0, 0.6602], ["Ir", 0.3398, 0.3398, 0.0], ["Ir", 0.6602, 0.6602, 0.0], ["Ge", 0.5, 0.75, 0.25], ["Ge", 0.5, 0.25, 0.75], ["Ge", 0.25, 0.5, 0.75], ["Ge", 0.75, 0.5, 0.25], ["Ge", 0.75, 0.25, 0.5], ["Ge", 0.25, 0.75, 0.5], ["Ge", 0.3346, 0.3346, 0.3346], ["Ge", 0.0, 0.0, 0.6654], ["Ge", 0.0, 0.6654, 0.0], ["Ge", 0.6654, 0.0, 0.0], ["Ge", 0.0, 0.0, 0.3346], ["Ge", 0.6654, 0.6654, 0.6654], ["Ge", 0.0, 0.3346, 0.0], ["Ge", 0.3346, 0.0, 0.0]]}, "notes_on_the_results": {"doubts": ["In LAK and HSE06 its Fermi surface is small, so a slight shift of its bands or slight doping could change these values greatly."]}, "run_times": ["r²SCAN relaxation of the crystal, with a search for lower electronic states, in our DFT code (20 atoms): 202 s on 32 vCPUs (Intel Xeon).", "r²SCAN Fermi sheets at 295 K, with their orbits in a magnetic field, in our DFT code, in which at least one calculation stopped for want of memory: 153 s on 16 vCPUs (AMD EPYC 9755).", "r²SCAN Fermi sheets at 295 K, with their orbits in a magnetic field, in our DFT code (20 atoms): 47 s on 16 vCPUs (AMD EPYC).", "r²SCAN Fermi sheets at 0 K, with their orbits in a magnetic field, in our DFT code, 2 runs (20 atoms): 50 to 121 s each on 16 vCPUs (AMD EPYC 9755, Intel Xeon).", "PBEsol Fermi sheets at 295 K, with their orbits in a magnetic field, in our DFT code, in which at least one calculation stopped for want of memory: 185 s on 16 vCPUs (AMD EPYC 9755).", "PBEsol Fermi sheets at 295 K, with their orbits in a magnetic field, in our DFT code (20 atoms): 54 s on 16 vCPUs (Intel Xeon).", "PBEsol Fermi sheets at 0 K, with their orbits in a magnetic field, in our DFT code (20 atoms): 52 s on 16 vCPUs (Intel Xeon).", "LAK Fermi sheets at 295 K, with their orbits in a magnetic field, in our DFT code (20 atoms): 70 s on 16 vCPUs (Intel Xeon).", "LAK Fermi sheets at 0 K, with their orbits in a magnetic field, in our DFT code (20 atoms): 30 s on 16 vCPUs (Intel Xeon).", "HSE06 Fermi sheets at 295 K, with their orbits in a magnetic field, in our DFT code (20 atoms): 244 s on 16 vCPUs (Intel Xeon).", "HSE06 Fermi sheets at 0 K, with their orbits in a magnetic field, in our DFT code (20 atoms): 176 s on 16 vCPUs (AMD EPYC 9755).", "r²SCAN with spin–orbit coupling Fermi sheets at 295 K, with their orbits in a magnetic field, in our DFT code (20 atoms): 407 s on 16 vCPUs (Intel Xeon).", "r²SCAN with spin–orbit coupling Fermi sheets at 0 K, with their orbits in a magnetic field, in our DFT code (20 atoms): 359 s on 16 vCPUs (Intel Xeon).", "r²SCAN Fermi sheets at 295 K, for the sum over their triangles, in our DFT code (20 atoms): 612 s on 16 vCPUs (Intel Xeon).", "PBEsol Fermi sheets at 295 K, for the sum over their triangles, in our DFT code (20 atoms): 432 s on 16 vCPUs (Intel Xeon)."]}